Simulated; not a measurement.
{"formula": "AgBSe2", "space_group": "P-1", "property": "large polarons", "method": {"name": "r²SCAN+rVV10, by Fröhlich's model and Feynman's solution of it, from the band masses, the Born charges and the vibrations at Γ, with the response to a field in r²SCAN", "program": "dft", "known_error": "In our tests on six simple semiconductors and halides, the electrons' coupling lay within 20% of the value that follows from measurements in five (listed by Devreese, arXiv:cond-mat/0004497) and was half of it in CuCl (whose measured phonon we took from memory), and holes, edges of d or f bands and compounds of Pb, Bi or Po weren't tested."}, "notes": ["Spin–orbit coupling is left out. Where an edge is made of the levels of Se, other than s levels, it can change that carrier's mass severalfold, and the other values change with the mass.", "Masses are in electron masses, at the polar phonons' energy from each band edge, and α is the Fröhlich coupling. The model leaves out short-range forces, which can trap a carrier whatever its α.", "The remaining notes are on the crystal's structure and ground state.", "r²SCAN+rVV10 puts Cu's and Ag's filled d levels too high, so such a compound's gap is typically 0.6 to 1.1 eV too narrow, and can close."], "caution": "Some of these results are doubtful; see the notes after them.", "structure": {"cell": {"a": 4.411, "b": 7.189, "c": 7.056, "alpha": 59.59, "beta": 85.59, "gamma": 88.16}, "sites": [["Ag", "2i", 0.245, 0.1204, 0.5056], ["B", "2i", 0.1033, 0.5802, 0.6024], ["Se", "2i", 0.1013, 0.7085, 0.2771], ["Se", "2i", 0.2682, 0.6894, 0.7714]], "relaxed_in": "r²SCAN+rVV10", "starting_structure": "a calculated one from the Alexandria database"}, "values": {"electron_frohlich_coupling": null, "electron_polaron_binding_meV": null, "electron_polaron_mass_m_e": null, "hole_frohlich_coupling": null, "hole_polaron_binding_meV": null, "hole_polaron_mass_m_e": null, "mean_longitudinal_polar_phonon_meV": null}, "ground_state": {"method": "r²SCAN+rVV10", "program": "dft", "energy_above_hull_meV_per_atom": 117, "magnetic_order": "none"}, "notes_on_the_results": {"notes": ["A polar vibration is so soft that the coupling depends on small errors in the forces. The lowest polar one lies at 48 cm⁻¹, and its kinetic energy is 56% Ag and 41% Se. Adding (2.5 meV)² to the square of each vibration's energy changes the coupling by more than our limit of 8%.", "ε∞ is 5.83 and ε₀ is 7.80, and 1/ε∞ − 1/ε₀, as a mean over directions, is 0.0402. The longitudinal polar modes that screen most lie between 6 and 97 meV. One mean stands for them only roughly. Of all this, only ε∞ counts as a value.", "Electrons, at Γ: the conductivity mass is 0.32, and α uses ⟨√m⟩² = 0.40. Summed over the polar modes, α is 0.75, and with a mean phonon of 18 meV the length √(ħ/2mω) is 22.8 Å. The polaron is bound by 14.0 meV, and its mass is 0.38. With the band's anisotropy, the coupling is taken to add to the polaron's mass as α = 1.02 would in a round band. By direction and band, the masses run from about 0.16 to 1.5 or more, so one mass stands for them only roughly. None of these numbers for the electrons counts as a value, since they rest on that soft vibration.", "Holes, at Γ: the conductivity mass is 0.53, and α uses ⟨√m⟩² = 0.77. Summed over the polar modes, α is 1.12, and with a mean phonon of 18 meV the length √(ħ/2mω) is 16.4 Å. The polaron is bound by 20.9 meV, and its mass is 0.71. With the band's anisotropy, the coupling is taken to add to the polaron's mass as α = 1.58 would in a round band. By direction and band, the masses run from about 0.21 to 4.0 or more, so one mass stands for them only roughly. None of these numbers for the holes counts as a value, since they rest on that soft vibration.", "With so narrow a calculated gap, ε∞ and a light band's mass can be far off, and the polarons' values with them.", "The remaining notes are on the crystal's structure and ground state.", "Another structure of this formula, one built by analogy with a form of CuBSe₂, in space group I-42d, lies 71 meV per atom below the crystal."]}, "run_times": {"this_property": ["r²SCAN+rVV10 finite-difference Γ-point phonons with their ground state (8 atoms, 140 k-points): 3.7 min on 16 vCPUs (Intel Xeon).", "r²SCAN DFPT permittivity and Born charges with their ground state (8 atoms, 140 k-points, further k-points of its own for the field's response): 93 s on 16 vCPUs (AMD EPYC).", "r²SCAN+rVV10 single point with band energies (8 atoms, 60 k-points, bands at 189 k-points): 9 s on 16 vCPUs (Intel Xeon).", "r²SCAN+rVV10 single point with band energies (8 atoms, 60 k-points, bands at 8 k-points): 17 s on 4 vCPUs (Intel Xeon).", "Together these used 87 vCPU-minutes."]}}